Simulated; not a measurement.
{"step": "Ru(CH2CHCHCH2)(CO)3* → Ru(CH2CHCHCH2)(CO)2* + CO*", "covered_by": "O*, 16 in the cell, or 10.1 a nm²", "face": "Ru(0001)", "about": "Part of a network of reactions for the thermal atomic layer deposition of Ru on itself. The slab was cut from the crystal at rev-vdW-DF2's lattice (a = 2.711, c = 4.276 Å), and is 6.4 Å thick, with its lowest 50% of atoms held. In rev-vdW-DF2's tests of this slab with Cl, CO and an adatom, a finer k-mesh than the energies' moved an energy of adsorption by up to 0.01 eV (0.5%), a wider cell (where the site was the same) by 0.01 eV (0.6%), and more held layers by 0.07 eV (3.3%), where the percentages are of those energies' mean size.", "method": "Plane-wave PAW DFT in our DFT code. rev-vdW-DF2 made the structures and vibrations, from starts that learned potentials proposed, and r²SCAN+rVV10, optB88-vdW and RPBE are single points on those structures. optB88-vdW is close kin to rev-vdW-DF2, so their agreement shows little. RPBE has no dispersion, so it binds large fragments too weakly, to the slab and to each other. A star marks what is adsorbed. Energies are electronic, with no zero-point energy unless they say so. PET-MAD ran with D3 dispersion. The slab is Ru100, with its lowest 50 atoms held, in a cell of 1.59 nm² by 27.5 Å, with a dipole correction. Its k-mesh is 2×2 shifted for structures and 3×3 shifted for energies, which are extrapolated from a Gaussian smearing of 0.2 eV. Each energy had a search for lower electronic states. rev-vdW-DF2's also tested for a magnet, and the other methods have spin only where it found one. In a bond or a structure the slab's atoms are marked (s) and the layer's (l), and z is from the slab's highest atom under the layer alone. Atoms count as bonded within 1.22 times the sum of their covalent radii plus 0.1 Å, and hollows of different stacking aren't told apart. Wavenumbers are with the slab held still, so by the reduced mass the stretch of a bond to one of its atoms is too low, by up to about half where that atom is much the lighter. The layer is held still too, so the stretch of a heavy atom's bond to one of its light atoms can be several times too low. The layer's copies are spectators, and whatever the equation names is added to them. Every structure has that same count, which stay whole on the slab but are arranged anew, and its energy is taken against the layer alone, as its own search arranged it, which needn't be the lowest way. What is added can squeeze the spectators into the rest of a small cell, which can cost more than on a wide face at this coverage. Only a metal atom that is added, bare or in a complex, may bond to spectators, and not if one of its ligands is their like. Any other bond to one counts as another species, and so as another step. Whether such a layer would form, or last at a process's temperature, isn't tested here. Each reactant and product is at its lowest found, in a cell of its own with the whole layer. But Ru(CH2CHCHCH2)(CO)3* was sought by landing the free molecule, so a lower form may lie behind a barrier. A path may pass through such a form, and the values still count from the given one.", "the_layer_alone_in_rev-vdW-DF2": {"copies_by_their_bonds": {"O to 3 Ru": 16}}, "search": "The learned potential PET-MAD began 18 scans and 40 guesses with the bonds half made, tried tops in 80 further arrangements of the spectators, and refined the lowest. DFT tried 3 of its lowest paths, and a lower one may exist. Moves between sites, of the spectators too, are taken to be faster than the step.", "known_errors": ["Against 15 barriers of small molecules on Ru, Rh, Ir and NiAl, derived from measurements (three are those of functionals that match molecular beams, one of them RPBE), the mean absolute error was 0.41 eV (46% of the mean size) in rev-vdW-DF2, 0.50 (55%) in r²SCAN+rVV10, 0.35 (39%) in optB88-vdW and 0.16 (18%) in RPBE. On average rev-vdW-DF2 put the 7 from the gas 0.56 eV (77%) too low, the 5 splittings on the surface 0.29 eV (31%) too low and the 3 recombinations 0.28 eV (22%) too high. In rev-vdW-DF2, 29 differences between them of over 0.2 eV (0.87 on average) were 58% off, and 86% had the right sign. So rev-vdW-DF2 missed our pass mark (0.2 eV and 25%, with differences under 50% off and 85% right in sign). RPBE met it. Trends between faces are barely tested. No measured case had a halogen, a precursor or a large ligand, or was on Mo or a silicide.", "In all 26 whole reactions that were checked against tabulated enthalpies (of metal halides, carbonyls and RuO₄), all four methods put the way from the gaseous precursor to the film too far uphill, by a mean 1.6 to 1.9 eV a molecule (47% to 57% of the mean size). Their spread doesn't show this error, and how it's shared among the steps is unknown.", "That check is of clean faces. Among spectators only two values were checked, water's binding among O on Ru and CO's barrier to burning among O on Rh (with 0.44 of a layer, against the measured 0.5), and the mean absolute error was 0.18 eV (20% of the mean size) in rev-vdW-DF2, 0.33 (37%) in r²SCAN+rVV10, 0.18 (21%) in optB88-vdW and 0.27 (30%) in RPBE. These are too few for a pass.", "A lower arrangement may exist. A fragment that is no step's reactant has seldom had such a start.", "Of 161 random states and tops on covered faces, a search twice as long from another seed found one lower by over 0.1 eV for 29 (18%), by 1.12 eV at most, and only a higher one for 25. It found one for 1 of the 2 that had none.", "In 14 random cases with no spin in the narrower cells, VASP's r²SCAN+rVV10 gave the saddles' heights over their two ends within 0.008 eV of this program's on average (1.0% of their mean size), and 0.04 eV at worst."], "outcome": "The top is a saddle that was converged on DFT's forces, with a negative curvature along its mode. DFT relaxations from its two sides gave the structures before and after it. Those could stop at 0.05 eV/Å, so either may be a shelf and no true minimum.", "top_above_the_reactants_eV": {"covered": {"rev-vdW-DF2": 0.46, "r²SCAN+rVV10": 0.49, "optB88-vdW": 0.33, "RPBE": 0.18, "range": "0.31 eV, 85% of their mean size (0.16 eV without RPBE)"}, "clean": {"r²SCAN+rVV10": 0.76, "RPBE": 0.67}}, "top_above_the_free_molecule_eV": {"covered": {"rev-vdW-DF2": -1.1, "r²SCAN+rVV10": -1.73, "optB88-vdW": -1.14, "RPBE": 1.56, "range": "3.29 eV, 238% of their mean size (0.63 eV without RPBE)", "signs": "differ, but only by RPBE's"}, "clean": {"rev-vdW-DF2": -3.53, "r²SCAN+rVV10": -4.12, "optB88-vdW": -3.3, "RPBE": -0.94}}, "rise_of_the_top_from_the_clean_face_eV": {"r²SCAN+rVV10": 2.39, "optB88-vdW": 2.16, "RPBE": 2.5, "signs": "agree"}, "entrance": "PET-MAD pressed the molecule through the layer onto the slab and lifted it off in several ways, and DFT relaxed only the highest point of the lowest one or two, with the height of its centre held and springs that keep its bonds from stretching far, which can raise it. A point whose layer then moved by over 0.8 Å is passed over, so the easiest way in may be lower. It lay 4.3 Å from the slab, and at -0.21 eV against the free molecule in rev-vdW-DF2. So no clear barrier over the gas was seen, but the potential may hide one further in.", "rates": {"about": "By transition-state theory, at kT/h over the highest in free energy of the top and the two sides, with no tunnelling, diffusion or count of equivalent paths. Where two fragments meet, a constant is per site, and is to be multiplied by both coverages. The adsorbate's atoms vibrate harmonically on a rigid slab, with imaginary modes and those under 50 cm⁻¹ raised to that, which understates the entropy of what is loosely bound. They leave out the layer's own vibrations and the entropy of its arrangements. The products apart have no energy here, so no rise to them is counted.", "°C": [200, 300, 400], "forward": {"rev-vdW-DF2_zero_point_change_to_the_top_eV": -0.03, "rev-vdW-DF2_prefactor_over_the_top_at_300_°C_per_s": "1.4e+13", "log10_rate_constant_per_s": {"rev-vdW-DF2": [8.5, 9.3, 9.9], "r²SCAN+rVV10": [8.2, 9.1, 9.7], "optB88-vdW": [9.9, 10.5, 10.9], "RPBE": [11.5, 11.8, 12.1], "range": [3.3, 2.7, 2.4], "range_without_RPBE": [1.7, 1.4, 1.2]}}, "from_the_gas": {"about": "Of an ideal gas that is trapped at every collision, and then either leaves or takes this step, on 15 sites a nm². It assumes a free way to where the path begins, which may be a ready hole in the layer, so the real chance may be orders of magnitude lower.", "collisions_per_site_and_s_at_10_Pa": [5200.0, 4700.0, 4400.0], "log10_chance_per_collision_if_the_way_in_is_free": {"rev-vdW-DF2": [0.0, 0.0, 0.0], "r²SCAN+rVV10": [0.0, 0.0, 0.0], "optB88-vdW": [0.0, 0.0, 0.0], "RPBE": [-24.0, -20.9, -18.8], "range": [24.0, 20.9, 18.8], "range_without_RPBE": [0.0, 0.0, 0.0]}}}, "in_rev-vdW-DF2": {"apart": {"Ru(CH2CHCHCH2)(CO)3*": "Ru to 3 Ru; C to 1 Ru (×3); C to 3 Ru"}, "along_the_path": {"before": {"eV_against_the_top_on_the_structures_mesh": -0.17, "parting_Ru1–O17_Å": 2.29, "bonded": "Ru to 3 Ru; C to 1 Ru; C to 3 Ru"}, "top": {"eV_against_the_top_on_the_structures_mesh": 0.0, "parting_Ru1–O17_Å": 3.1, "bonded": "Ru to 2 Ru; C to 1 Ru; C to 3 Ru"}, "after": {"eV_against_the_top_on_the_structures_mesh": -0.14, "parting_Ru1–O17_Å": 3.82, "bonded": "Ru to 3 Ru; C to 1 Ru; C to 3 Ru"}}, "at_the_top": {"bonds_to_the_slab_Å": {"Ru1–Ru(s)": [2.67, 2.85], "C9–Ru(s)": [2.23], "C16–Ru(s)": [2.07, 2.07, 2.16]}, "own_bonds_Å": {"Ru1–C2": 2.19, "Ru1–C5": 2.27, "C2–C5": 1.42, "C5–C7": 1.41, "C7–C9": 1.45, "Ru1–C12": 1.83, "C12–O13": 1.16, "Ru1–C14": 1.9, "C14–O15": 1.15, "C16–O17": 1.2}, "bader_charge_e": 0.02, "bader_charges_e": {"Ru1": 0.68, "C2": -0.1, "C5": -0.08, "C7": -0.06, "C9": -0.15, "C12": 0.96, "O13": -1.07, "C14": 1.0, "O15": -1.07, "C16": 0.62, "O17": -1.05}, "work_function_eV": {"the_layer_alone": 6.42, "with_it": 5.55}, "wavenumbers_cm-1": "24 64 70 88 97 116 121 124 144 161 182 198 234 285 292 371 374 383 398 419 442 457 462 464 523 535 569 665 800 877 915 962 980 991 1039 1166 1195 1246 1308 1398 1447 1500 1661 1975 2023 2968 3031 3036 3052 3062 3119", "to_the_nearest_spectators_Å": ["H8–O(l) 2.53", "Ru1–O(l) 2.60", "C16–O(l) 2.63"], "structure_Å": "Ru1 0.00 0.00 2.31; C2 0.68 -0.25 4.39; H3 0.93 0.68 4.89; H4 -0.05 -0.87 4.92; C5 1.68 -0.86 3.58; H6 2.61 -0.31 3.41; C7 1.52 -2.08 2.90; H8 0.64 -2.69 3.12; C9 2.58 -2.70 2.14; H10 2.59 -3.79 2.29; H11 3.56 -2.26 2.36; C12 -1.37 -1.14 2.73; O13 -2.17 -1.84 3.19; C14 -1.07 1.44 2.95; O15 -1.75 2.20 3.47; C16 1.06 2.95 1.36; O17 1.06 2.90 2.55; Ru(s) -1.57 -0.26 -0.05; Ru(s) 1.02 -0.28 -0.14; Ru(s) 2.41 -2.59 -0.08; Ru(s) -0.35 2.09 -0.04; Ru(s) 2.39 2.15 -0.02; Ru(s) 1.03 4.47 -0.05; O(l) -0.25 -4.01 1.15; O(l) 2.29 0.48 1.17; O(l) -0.30 5.20 1.22"}}, "notes": ["The two faces' tops are bound in unlike ways, so their difference includes a change of path.", "In RPBE the reactant lies above the free molecule at this structure, so barriers and rates from that state mean little there."], "doubts": ["Some of these results are doubtful; see the notes after them."], "notes_on_the_results": {"doubts": ["Ru(CH2CHCHCH2)(CO)3* has a ligand that touches its Ru only by another atom than the usual C, which is 2.54 Å away.", "Ru(CH2CHCHCH2)(CO)3* on the clean face has a ligand that touches its Ru only by another atom than the usual C, which is 2.66 Å away.", "On a rigid slab the saddle has no imaginary mode, so its lowest one is left out of the rates."]}, "run_times": ["a search for a fragment's layers with the learned potential PET-MAD (137 atoms): 3,325 s on 16 vCPUs (AMD EPYC).", "anneals by molecular dynamics, and relaxations with a learned potential, and not DFT (116 atoms): 103 s on one shared H100.", "relaxations with a learned potential, and not DFT (116 atoms): 1 s on one shared H100.", "rev-vdW-DF2 relaxation of a slab in our DFT code, 4 runs (116 atoms): 72 to 121 s each on 16 vCPUs (AMD EPYC).", "rev-vdW-DF2 single point on a slab in our DFT code, with a search for lower electronic states, 4 runs (116 to 133 atoms): 77 to 1,048 s each on 16 vCPUs (AMD EPYC).", "a search for a fragment's poses with the learned potential PET-MAD (117 atoms): 2,322 s on 16 vCPUs (AMD EPYC).", "a search for a step's saddles with the learned potential PET-MAD, 2 runs (117 to 133 atoms): 2,323 to 2,508 s each on 16 vCPUs (AMD EPYC).", "a search for a fragment's poses among spectators with the learned potential PET-MAD (133 atoms): 1,277 s on 16 vCPUs (AMD EPYC).", "rev-vdW-DF2 search for a saddle and its ends in our DFT code, with the learned potential PET-MAD choosing the steps (133 atoms): 2,209 s on 16 vCPUs (AMD EPYC).", "r²SCAN+rVV10 single point on a slab in our DFT code, with a search for lower electronic states, 2 runs (116 to 133 atoms): 572 to 598 s each on 16 vCPUs (AMD EPYC).", "optB88-vdW single point on a slab in our DFT code, with a search for lower electronic states, 2 runs (116 to 133 atoms): 109 to 307 s each on 16 vCPUs (AMD EPYC, Intel Xeon).", "RPBE single point on a slab in our DFT code, with a search for lower electronic states, 2 runs (116 to 133 atoms): 77 to 107 s each on 16 vCPUs (AMD EPYC).", "rev-vdW-DF2 force constants of an adsorbate by finite differences in our DFT code, 3 runs (133 atoms): 1,202 to 2,661 s each on 16 vCPUs (AMD EPYC, Intel Xeon)."]}